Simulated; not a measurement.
{"formula": "CaPt2Au10", "space_group": "Fmmm", "property": "Mössbauer parameters", "of": {"nucleus": "197Au"}, "method": {"name": "r²SCAN", "program": "dft", "known_error": "Those of linear gold(I) were 11 to 38% too small, and those of square-planar gold(III) up to 1.9 mm/s off, most of all where the measured one is near zero."}, "notes": ["Spin–orbit coupling is left out, which can move the gradients at and beside Pt and Au. In our tests it moved some heavy elements' by next to nothing, and Bi's in Bi₂Se₃ by over half.", "Where the asymmetry is near 1, the signs and Vzz's axis say little."], "structure": {"cell": {"a": 5.738, "b": 13.019, "c": 13.085}, "sites": [["Ca", "4a", 0, 0, 0], ["Pt", "8d", 0.25, 0, 0.25], ["Au", "8e", 0.25, 0.25, 0], ["Au", "16m", 0, 0.1086, 0.3901], ["Au", "16m", 0, 0.1667, 0.1708]], "relaxed_in": "r²SCAN", "starting_structure": "a calculated one from the Alexandria database"}, "values": {"sites": {"Au1": {"isomer_shift_mm_per_s": null, "quadrupole_splitting_mm_per_s": -1.98, "Vzz_1e21_V_per_m2": -16.7, "asymmetry": 0.87, "Vzz_axis": "at 39° to its shortest bond (to Au)"}, "Au2": {"isomer_shift_mm_per_s": null, "quadrupole_splitting_mm_per_s": -2.64, "Vzz_1e21_V_per_m2": -24.7, "asymmetry": 0.22, "Vzz_axis": "at 32° to its shortest bond (to Pt)"}, "Au3": {"isomer_shift_mm_per_s": null, "quadrupole_splitting_mm_per_s": -2.01, "Vzz_1e21_V_per_m2": -16.6, "asymmetry": 0.95, "Vzz_axis": "at 34° to its shortest bond (to Pt)"}}}, "ground_state": {"method": "r²SCAN", "program": "dft", "energy_above_hull_meV_per_atom": 38, "magnetic_order": "none"}, "notes_on_the_results": {"notes": ["The parameters are for atoms at rest. Velocities are for the γ ray of 77.3 keV. The splitting has the sign of eQVzz, for the ground level's tabulated quadrupole moment Q of +547 mb (Stone, IAEA, INDC(NDS)-0833, 2021). A site's number counts its element's sites in the structure's order.", "At Au1 the isomer shift comes out as +0.40 mm/s.", "At Au2 the isomer shift comes out as +0.77 mm/s.", "At Au3 the isomer shift comes out as +0.43 mm/s.", "By Löwdin's projections in the DFT code, Au1's d orbitals hold 9.72 electrons, and dxy + dx²−y² − (dxz + dyz)/2 − dz² is +0.03, with z along the axis of Vzz; Au2's d orbitals hold 9.74 electrons, and dxy + dx²−y² − (dxz + dyz)/2 − dz² is +0.05, with z along the axis of Vzz; Au3's d orbitals hold 9.78 electrons, and dxy + dx²−y² − (dxz + dyz)/2 − dz² is +0.04, with z along the axis of Vzz. These counts move charge from anions to cations, so they compare only between sites with like neighbours, and to about 0.03 electron. A positive imbalance makes Vzz more positive, but uneven p orbitals, which aren't counted, often outweigh it.", "The isomer shift is against a source in Pt, from the density at the nucleus by a straight line that is fitted to the measured shifts of 12 sites. It misses those by nearly a fifth of their range, so the shift isn't given as a value."]}, "run_times": {"this_property": ["r²SCAN single point with electric field gradients (13 atoms, 768 k-points): 2.6 min on 4 vCPUs (Intel Xeon).", "r²SCAN single point with electric field gradients on a coarser k-mesh as a check (13 atoms, 360 k-points): 43 s on 4 vCPUs (Intel Xeon).", "r²SCAN single point (13 atoms, 360 k-points): 25 s on 16 vCPUs (Intel Xeon).", "Together these used 20 vCPU-minutes."]}}